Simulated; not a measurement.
{"formula": "Y2O2(CO3)", "space_group": "Ama2", "property": "electric field gradients and quadrupole couplings", "method": {"name": "r²SCAN", "program": "dft", "known_error": "In our tests on 74 crystals, 83 quadrupole couplings of various elements lay typically 10% from the measured ones, and within 25% four times in five, though small ones can be far off."}, "notes": ["The gradients are for atoms at rest. Vzz is the tensor's principal value of largest size. A coupling is the size of eQVzz/h, for the isotope's tabulated quadrupole moment Q (Stone, IAEA, INDC(NDS)-0833, 2021). A site's number counts its element's sites in the structure's order.", "The remaining notes are on the crystal's structure and ground state.", "The gap in r²SCAN is typically 20 to 30% too narrow, by our tests."], "caution": "Some of these results are doubtful; see the notes after them.", "values": {"sites": {"Y": {"Vzz_1e21_V_per_m2": -3.2, "asymmetry": 0.37}, "C": {"Vzz_1e21_V_per_m2": 2.93, "asymmetry": 0.17}, "O1": {"Vzz_1e21_V_per_m2": 10.4, "asymmetry": 0.87, "Vzz_axis": "towards a neighbouring C", "isotope": "17O", "quadrupole_coupling_size_MHz": 6.43, "highest_NQR_line_MHz": 1.74}, "O2": {"Vzz_1e21_V_per_m2": -1.39, "asymmetry": 0.22, "Vzz_axis": "along a (towards a neighbouring Y)", "isotope": "17O", "quadrupole_coupling_size_MHz": 0.857, "highest_NQR_line_MHz": 0.255}, "O3": {"Vzz_1e21_V_per_m2": 12.8, "asymmetry": 0.89, "Vzz_axis": "towards a neighbouring C", "isotope": "17O", "quadrupole_coupling_size_MHz": 7.93, "highest_NQR_line_MHz": 2.14}}}, "structure": {"cell": {"a": 15.093, "b": 6.591, "c": 3.899}, "sites": [["Y", "8c", 0.0933, 0.1672, 0], ["C", "4b", 0.25, 0.0359, 0.3851], ["O", "4b", 0.25, 0.1265, 0.0981], ["O", "8c", 0.0575, 0.3315, 0.5021], ["O", "8c", 0.1744, 0.4929, 0.0208]], "relaxed_in": "r²SCAN", "starting_structure": "a calculated one from the Open Quantum Materials Database"}, "ground_state": {"method": "r²SCAN", "program": "dft", "energy_above_hull_meV_per_atom": 34, "magnetic_order": "none"}, "notes_on_the_results": {"notes": ["By Löwdin's projections, O1's p orbital along the axis of Vzz holds 1.45 electrons, and the two across it 1.70 each on average; O2's p orbital along the axis of Vzz holds 1.70 electrons, and the two across it 1.67 each on average; O3's p orbital along the axis of Vzz holds 1.42 electrons, and the two across it 1.73 each on average. These counts move charge from anions to cations, so they compare only between sites with like neighbours, and to about 0.03 electron. In our tests such counts followed large changes of a gradient, but not always those of about 10%.", "Where the asymmetry is near 1, Vzz's sign and axis say little.", "The remaining notes are on the crystal's structure and ground state.", "The crystal lies 34 meV per atom above another structure of this formula, one built by analogy with a form of La₂CO₅, in space group C2/c."]}, "run_times": {"this_property": ["r²SCAN single point with electric field gradients (16 atoms, 192 k-points): 19 s on 4 vCPUs (AMD EPYC).", "r²SCAN single point (16 atoms, 192 k-points): 26 s on 4 vCPUs (AMD EPYC).", "Together these used 3.0 vCPU-minutes."]}}